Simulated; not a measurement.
{"step": "SiCH3* → CH3* + Si*", "face": "NbSi₂(10-12)", "about": "Part of a network of reactions for the thermal atomic layer deposition of NbSi2 on itself. The slab was cut from the crystal at rev-vdW-DF2's lattice (a = 4.810, c = 6.607 Å), and is 7.6 Å thick, with its lowest 52% of atoms held and Si outermost. In rev-vdW-DF2 it had the lowest surface energy, by only 1 to 3%, of 24 endings of 6 low-index faces that aren't polar, each in its smallest cell, at chemical potentials midway between those of the film's equilibria with its two neighbouring solids. In rev-vdW-DF2's tests of this slab with Cl, CO and an adatom, a finer k-mesh than the energies' moved an energy of adsorption by up to 0.006 eV (0.5%), a wider cell (where the site was the same) by 0.01 eV (1.0%), and more held layers by 0.03 eV (2.5%), where the percentages are of those energies' mean size.", "method": "Plane-wave PAW DFT in our DFT code. rev-vdW-DF2 made the structures and vibrations, from starts that learned potentials proposed, and r²SCAN+rVV10, optB88-vdW and RPBE are single points on those structures. optB88-vdW is close kin to rev-vdW-DF2, so their agreement shows little, and RPBE has no dispersion, so it binds large fragments too weakly. A star marks what is adsorbed. Each fragment is alone in its cell on a clean face, where a film that grows is crowded and rough. Energies are electronic, with no zero-point energy unless they say so. The slab is Nb27Si60, with its lowest 45 atoms held, in a cell of 1.53 nm² by 25 Å, with a dipole correction. Its k-mesh is 2×2 shifted for structures and 3×3 shifted for energies, which are extrapolated from a Gaussian smearing of 0.2 eV. Each energy had a search for lower electronic states. rev-vdW-DF2's also tested for a magnet, and the other methods have spin only where it found one. Wavenumbers are with the slab held still, so by the reduced mass the stretch of a bond to one of its atoms is too low, by up to about half where that atom is much the lighter. Reactants and products are each at their lowest found, and apart, from runs that aren't among those timed here. Atoms count as bonded within 1.22 times the sum of their covalent radii plus 0.1 Å, and hollows of different stacking aren't told apart.", "search": "The learned potential PET-MAD began 18 scans and 40 guesses with the bonds half made, and refined the lowest, which it also tried at 24 other places. Another learned potential climbed from 32 copies of the lowest tops. DFT tried 4 of the lowest paths, and a lower one may exist. Moves between sites and conformers are taken to be faster than the step. One calculator jumped between all these structures, which is the likely cause of any warning on its trajectory's energy.", "known_errors": ["Against 15 barriers of small molecules on Ru, Rh, Ir and NiAl, derived from measurements (three are those of functionals that match molecular beams, one of them RPBE), the mean absolute error was 0.41 eV (46% of the mean size) in rev-vdW-DF2, 0.50 (55%) in r²SCAN+rVV10, 0.35 (39%) in optB88-vdW and 0.16 (18%) in RPBE. On average rev-vdW-DF2 put the 7 from the gas 0.56 eV (77%) too low, the 5 splittings on the surface 0.29 eV (31%) too low and the 3 recombinations 0.28 eV (22%) too high. In rev-vdW-DF2, 29 differences between them of over 0.2 eV (0.87 on average) were 58% off, and 86% had the right sign. So rev-vdW-DF2 missed our pass mark (0.2 eV and 25%, with differences under 50% off and 85% right in sign). RPBE met it. Trends between faces are barely tested. No measured case had a halogen, a precursor or a large ligand, or was on Mo or a silicide.", "A random 162 steps were searched again on PET-MAD alone, about three times as hard and from another seed. In rev-vdW-DF2 its top was over 0.1 eV lower (about 14% of a typical barrier) in 24, and that much higher in 11. Only 10 of the lower ones were converged saddles that lead to the products, and those were at most 0.5 eV lower.", "As a test of the program alone, VASP made r²SCAN+rVV10 single points on the same structures for 1099 steps of smaller fragments without spin. Its barriers differed from our DFT code's by a mean 0.004 eV (0.6% of their mean size), and by at most 0.03."], "outcome": "The top is a saddle that was converged on DFT's forces, with a negative curvature along its mode. DFT relaxations from its two sides gave the structures before and after it. Those could stop at 0.05 eV/Å, so either may be a shelf and no true minimum.", "top_above_the_reactants_eV": {"rev-vdW-DF2": 1.68, "r²SCAN+rVV10": 1.79, "optB88-vdW": 1.69, "RPBE": 1.82, "range": "0.14 eV, 8% of their mean size (0.11 eV without RPBE)"}, "reaction_energy_eV": {"rev-vdW-DF2": 0.23, "r²SCAN+rVV10": 0.21, "optB88-vdW": 0.18, "RPBE": 0.33, "range": "0.15 eV, 63% of their mean size (0.05 eV without RPBE)", "signs": "agree"}, "rates": {"about": "By transition-state theory, at kT/h over the highest in free energy of the top and the two sides, with no tunnelling, diffusion or count of equivalent paths. Where two fragments meet, a constant is per site, and is to be multiplied by both coverages. The adsorbate's atoms vibrate harmonically on a rigid slab, with imaginary modes and those under 50 cm⁻¹ raised to that, which understates the entropy of what is loosely bound.", "°C": [200, 300, 400], "forward": {"rev-vdW-DF2_zero_point_change_to_the_top_eV": -0.06, "rev-vdW-DF2_prefactor_over_the_top_at_300_°C_per_s": "2.1e+12", "log10_rate_constant_per_s": {"rev-vdW-DF2": [-5.0, -1.9, 0.2], "r²SCAN+rVV10": [-6.2, -2.9, -0.6], "optB88-vdW": [-5.1, -2.0, 0.2], "RPBE": [-6.5, -3.2, -0.9], "range": [1.5, 1.3, 1.1], "range_without_RPBE": [1.2, 1.0, 0.8]}}, "backward": {"rev-vdW-DF2_zero_point_change_to_the_top_eV": -0.05, "rev-vdW-DF2_prefactor_over_the_top_at_300_°C_per_s": "1.6e+13", "log10_rate_constant_per_s": {"rev-vdW-DF2": [-1.8, 0.8, 2.7], "r²SCAN+rVV10": [-3.3, -0.3, 1.7], "optB88-vdW": [-2.5, 0.3, 2.3], "RPBE": [-2.3, 0.5, 2.4], "range": [1.5, 1.1, 1.0], "range_without_RPBE": [1.5, 1.1, 1.0]}}}, "in_rev-vdW-DF2": {"apart": {"SiCH3*": "Si to 2 Nb and 2 Si", "CH3*": "C to 1 Nb and 1 Si; H to 1 Nb", "Si*": "Si to 1 Nb and 3 Si"}, "along_the_path": {"before": {"eV_against_the_top_on_the_structures_mesh": -1.6, "parting_C1–Si5_Å": 1.89, "bonded": "Si to 2 Nb and 2 Si"}, "top": {"eV_against_the_top_on_the_structures_mesh": 0.0, "parting_C1–Si5_Å": 2.63, "bonded": "C to 1 Nb; Si to 2 Nb and 3 Si"}, "after": {"eV_against_the_top_on_the_structures_mesh": -1.15, "parting_C1–Si5_Å": 4.68, "bonded": "C to 1 Nb and 1 Si; H to 1 Nb; Si to 3 Nb and 3 Si"}}, "at_the_top": {"bonds_to_the_slab_Å": {"C1–Nb(s)": [2.39], "Si5–Si(s)": [2.44, 2.5, 2.78], "Si5–Nb(s)": [2.61, 2.69]}, "own_bonds_Å": {"C1–H2": 1.1, "C1–H3": 1.11, "C1–H4": 1.1}, "bader_charge_e": -0.44, "bader_charges_e": {"C1": -0.43, "H2": 0.01, "H3": -0.02, "H4": 0.0, "Si5": -0.0}, "work_function_eV": {"clean": 4.98, "with_it": 4.8}, "d_band_centre_of_the_bonded_atoms_when_clean_eV": 0.62, "largest_move_of_a_slab_atom_Å": 0.74, "wavenumbers_cm-1": "110i 109 155 198 240 249 340 558 604 1147 1370 1381 2850 2940 2992", "structure_Å": "C1 0.00 0.00 1.69; H2 1.09 0.09 1.79; H3 -0.43 0.79 2.35; H4 -0.31 -0.97 2.12; Si5 -2.30 0.88 0.76; Nb(s) -0.37 -0.15 -0.67; Si(s) -2.64 0.27 -1.93; Nb(s) -1.80 2.73 -1.13; Si(s) -4.36 1.70 -0.39; Si(s) -2.80 -1.38 0.00"}}, "doubts": ["Some of these results are doubtful; see the notes after them."], "notes_on_the_results": {"doubts": ["The top moves distant atoms of the slab by up to 0.74 Å, so its energy may include a change of the face itself."]}, "run_times": ["a search for a fragment's poses with the learned potential PET-MAD (92 atoms): 267 s on 16 vCPUs (Intel Xeon).", "a search for a step's saddles with the learned potential PET-MAD (92 atoms): 1,153 s on 16 vCPUs (AMD EPYC).", "rev-vdW-DF2 search for a saddle and its ends in our DFT code, with the learned potential PET-MAD choosing the steps, 2 runs (92 atoms): 624 to 865 s each on 16 vCPUs (AMD EPYC).", "rev-vdW-DF2 relaxation of a slab in our DFT code (87 atoms): 33 s on 16 vCPUs (AMD EPYC).", "rev-vdW-DF2 single point on a slab in our DFT code, with a search for lower electronic states, 3 runs (87 to 92 atoms): 16 to 186 s each on 16 vCPUs (AMD EPYC).", "r²SCAN+rVV10 single point on a slab in our DFT code, with a search for lower electronic states, 2 runs (87 to 92 atoms): 89 to 181 s each on 16 vCPUs (AMD EPYC).", "optB88-vdW single point on a slab in our DFT code, with a search for lower electronic states, 2 runs (87 to 92 atoms): 48 to 120 s each on 16 vCPUs (AMD EPYC).", "RPBE single point on a slab in our DFT code, with a search for lower electronic states, 2 runs (87 to 92 atoms): 24 to 64 s each on 16 vCPUs (AMD EPYC).", "searches for saddles and their ends with a learned potential, and not DFT (92 atoms): 38 s on one shared H100.", "rev-vdW-DF2 force constants of an adsorbate by finite differences in our DFT code (92 atoms): 417 s on 16 vCPUs (AMD EPYC)."]}